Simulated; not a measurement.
{"formula": "ZnCo2O4", "space_group": "Fd-3m", "property": "the optical frequencies, with the atoms that move in each", "method": {"name": "lattice dynamics at Γ, starting from the crystal as relaxed in HSE06+D3", "program": "our DFT code", "run_in": "HSE06+D3", "as_run": ["Our DFT code calculated the vibrations at Γ by perturbation theory in HSE06+D3, for the relaxed crystal. The force constants come from a coarser k-mesh than usual, and are corrected by the change that r²SCAN shows between the two."], "in_general": "The harmonic frequencies at the zone centre of the primitive cell are calculated in the ground state's own method and magnetic order, for a metal or an insulator. They leave out the longitudinal shift, anharmonicity and the rest of the zone, so they can't show that a crystal is stable. Against 15 or more crystals' measurements, r²SCAN's and HSE06's highest frequency was typically 2 or 3% off, more if soft. Our DFT code gives the force constants, or VASP the forces on displaced atoms, from which our own scripts take them. The scripts impose the crystal's symmetry and the acoustic sum rule, and find the modes."}, "notes": ["Our DFT code calculated the vibrations at Γ by perturbation theory in HSE06+D3, for the relaxed crystal. The force constants come from a coarser k-mesh than usual, and are corrected by the change that r²SCAN shows between the two."], "structure": {"origin_choice": 2, "cell": {"a": 8.006}, "sites": [["Zn", "8a", 0.125, 0.125, 0.125], ["Co", "16d", 0.5, 0.5, 0.5], ["O", "32e", 0.2644, 0.2644, 0.2644]], "relaxed_in": "HSE06+D3", "starting_structure": "a calculated one from the Materials Project"}, "values": {"lowest_optical_vibration_at_Γ_in_cm⁻¹": 194, "highest_vibration_at_Γ_without_the_longitudinal_shift_in_cm⁻¹": 766}, "notes_on_the_results": {"notes": ["Optical vibrations at Γ in cm⁻¹, each with the element that has the largest share of its kinetic energy: 194 (×3, 95% Zn), 211 (×3, 63% Zn), 256 (×3, 76% Co), 389 (×2, 98% Co), 412 (×3, 82% Co), 500 (×3, 100% O), 505 (100% Co), 536 (×2, 100% O), 557 (×2, 98% O), 558 (×3, 76% O), 568 (×3, 97% O), 598 (×3, 71% O), 673 (×3, 98% O), 705 (×3, 83% O), 734 (100% O), 766 (100% O). In a polar crystal these are the transverse frequencies.", "Each element's frequency in cm⁻¹, if one of its atoms moved in every primitive cell, all in step, with the other atoms held, as a root mean square over sites and directions: Zn 228, Co 402 and O 583. The root mean square of all the frequencies at Γ, with the three acoustic ones as zero, is 498 cm⁻¹."]}, "run_times": {"this_calculation": ["Our DFT code, HSE06+D3 DFPT Γ-point phonons with their ground state (14 atoms, 4×4×4 k-mesh): 2.8 min on 16 vCPUs (Intel Xeon).", "Our DFT code, r²SCAN DFPT Γ-point phonons with their ground state (14 atoms, 4×4×4 k-mesh): 27 s on 4 vCPUs (AMD EPYC).", "Our DFT code, r²SCAN DFPT Γ-point phonons with their ground state (14 atoms, 5×5×5 k-mesh): 19 s on 16 vCPUs (AMD EPYC).", "Together these used 51 vCPU-minutes."]}}